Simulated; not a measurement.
{"material": "amorphous Ta₀.₇Y₀.₃O₁.₆N₀.₄ on GaN", "family": "amorphous insulators on GaN and silicon carbide", "design": {"channel": "GaN", "host": "Ta", "guest": "Y", "share": 0.3, "nitrogen": 0.2}, "what": "one periodic stack of amorphous Ta₀.₇Y₀.₃O₁.₆N₀.₄ and GaN(0001), with two interfaces", "formula": "Ga120Ta25Y11H18N136O64", "method": "Quenched from the melt with the learned potential PET-MAD, and partly relaxed in r²SCAN with the channel's inner planes held. The barriers use this stack's line-up, HSE06 edges for the channel, and dielectric-dependent PBE0 edges for the vibrating glass. The channel is two mirrored halves, whose backs are capped with hydrogen and face each other across a gap.", "check_against_measurements": {"summary": "Barriers for holes were compared with 18 photoemission values from three groups, mostly of simple oxides on GaN. A change of insulator within one group's values was 0.63 eV off, against 1.03 eV for predicting no change, but among the metal oxides alone it was hardly better than predicting no change. Barriers for electrons failed the same check (1.6 eV off, no better than no change), and oxynitrides, the interface's own dipole and the other properties are unchecked.", "properties": {"barrier for holes": {"bar": "missed, with an error in a change of 0.63 eV, where 0.5 was allowed and predicting no change gives 1.03", "least_change_taken_as_resolved": "0.65 eV"}}, "failed": {"barrier for electrons": "an error in a change of 1.63 eV, against a bar of 0.50 and 1.60 for predicting no change"}}, "known_limit": "Against 12 measured cases on GaN and SiC, ten of this method's conduction edges were within about 0.8 eV, as often high as low. MgO's was about 3 eV too low, and that of an oxide of Al and Ti 1.5 eV too high. So a change in the barrier for electrons between insulators was no better than predicting none.", "caveats": ["By our own rule, a cell is partly crystallised if its cations' strongest Bragg peak is over half a perfect crystal's. Glassy ones have 0.15 to 0.4 of it, and some lie between.", "The hybrid's gaps of these glasses can miss those of real films by about 2 eV either way. Silica's is 9.9 eV against a measured 8.9 (Afanas'ev and Stesmans, 2000), and MgO's barriers on GaN are 2.3 eV for holes and 0.1 for electrons, against a measured 1.2 and 2.8 (Supardan and colleagues, 2019)."], "against_photoemission": "This very pair wasn't compared. In the check's Ta₂O₅ on GaN, the insulator's conduction edge over the channel's valence edge is 0.78 eV above one group's measured value, and the barrier for holes is 0.44 eV above one group's measured value. Nitrogen moves the valence edge, and this design may miss by another amount.", "quench_ps": 13.8, "partly_crystallised": false, "strongest_bragg_peak_of_the_cations": 0.264, "barriers_ev": {"electrons": 0.819, "holes": 0.499}, "r2scan_gap_at_one_k_point_ev": 1.484, "largest_force_left_ev_angstrom": 0.052, "structure_from_learned_potential": {"lattice_angstrom": [[9.567, 5.524, 0.0], [-9.567, 5.524, 0.0], [0.0, 0.0, 46.92]], "sites_fractional": [["Ga", 0.0043, 0.5012, 0.5957], ["Ga", 0.1695, 0.8347, 0.5969], ["Ga", 0.0051, 0.0007, 0.5998], ["Ga", 0.1674, 0.3346, 0.5978], ["Ga", 0.3397, 0.6702, 0.6024], ["Ga", 0.3375, 0.1704, 0.6003], ["Ga", 0.5, 0.5019, 0.5981], ["Ga", 0.668, 0.8324, 0.5968], ["Ga", 0.5039, 0.0024, 0.5945], ["Ga", 0.6717, 0.3331, 0.5953], ["Ga", 0.837, 0.6671, 0.597], ["Ga", 0.8361, 0.1643, 0.5959], ["N", 0.1749, 0.6693, 0.5849], ["N", 0.3348, 0.0027, 0.5843], ["N", 0.1689, 0.1685, 0.5852], ["N", 0.3351, 0.5035, 0.5853], ["N", 0.5011, 0.8307, 0.5842], ["N", 0.5028, 0.3364, 0.5848], ["N", 0.6688, 0.6659, 0.5847], ["N", 0.8366, 0.9975, 0.584], ["N", 0.6719, 0.1671, 0.5824], ["N", 0.8387, 0.5027, 0.583], ["N", 0.0022, 0.8347, 0.5841], ["N", 0.0005, 0.333, 0.5836], ["Ga", 0.1691, 0.6676, 0.543], ["Ga", 0.333, 0.0009, 0.5426], ["Ga", 0.1668, 0.1666, 0.5434], ["Ga", 0.3336, 0.5012, 0.5433], ["Ga", 0.4993, 0.8315, 0.5427], ["Ga", 0.4993, 0.3334, 0.543], ["Ga", 0.6669, 0.6662, 0.5426], ["Ga", 0.8342, 0.9994, 0.5426], ["Ga", 0.6677, 0.1668, 0.5415], ["Ga", 0.8343, 0.5007, 0.5419], ["Ga", 0.0002, 0.834, 0.5427], ["Ga", 0.0002, 0.3332, 0.5421], ["N", 0.0, 0.5, 0.529], ["N", 0.1667, 0.8333, 0.529], ["N", 0.0, 0.0, 0.529], ["N", 0.1667, 0.3333, 0.529], ["N", 0.3333, 0.6667, 0.529], ["N", 0.3333, 0.1667, 0.529], ["N", 0.5, 0.5, 0.529], ["N", 0.6667, 0.8333, 0.529], ["N", 0.5, 0.0, 0.529], ["N", 0.6667, 0.3333, 0.529], ["N", 0.8333, 0.6667, 0.529], ["N", 0.8333, 0.1667, 0.529], ["Ga", 0.0, 0.5, 0.4873], ["Ga", 0.1667, 0.8333, 0.4873], ["Ga", 0.0, 0.0, 0.4873], ["Ga", 0.1667, 0.3333, 0.4873], ["Ga", 0.3333, 0.6667, 0.4873], ["Ga", 0.3333, 0.1667, 0.4873], ["Ga", 0.5, 0.5, 0.4873], ["Ga", 0.6667, 0.8333, 0.4873], ["Ga", 0.5, 0.0, 0.4873], ["Ga", 0.6667, 0.3333, 0.4873], ["Ga", 0.8333, 0.6667, 0.4873], ["Ga", 0.8333, 0.1667, 0.4873], ["N", 0.1667, 0.6667, 0.4736], ["N", 0.3333, 1.0, 0.4736], ["N", 0.1667, 0.1667, 0.4736], ["N", 0.3333, 0.5, 0.4736], ["N", 0.5, 0.8333, 0.4736], ["N", 0.5, 0.3333, 0.4736], ["N", 0.6667, 0.6667, 0.4736], ["N", 0.8333, 1.0, 0.4736], ["N", 0.6667, 0.1667, 0.4736], ["N", 0.8333, 0.5, 0.4736], ["N", 0.0, 0.8333, 0.4736], ["N", 1.0, 0.3333, 0.4736], ["Ga", 0.1667, 0.6667, 0.4319], ["Ga", 0.3333, 1.0, 0.4319], ["Ga", 0.1667, 0.1667, 0.4319], ["Ga", 0.3333, 0.5, 0.4319], ["Ga", 0.5, 0.8333, 0.4319], ["Ga", 0.5, 0.3333, 0.4319], ["Ga", 0.6667, 0.6667, 0.4319], ["Ga", 0.8333, 1.0, 0.4319], ["Ga", 0.6667, 0.1667, 0.4319], ["Ga", 0.8333, 0.5, 0.4319], ["Ga", 0.0, 0.8333, 0.4319], ["Ga", 1.0, 0.3333, 0.4319], ["N", 0.0, 0.5, 0.4183], ["N", 0.1667, 0.8333, 0.4183], ["N", 0.0, 0.0, 0.4183], ["N", 0.1667, 0.3333, 0.4183], ["N", 0.3333, 0.6667, 0.4183], ["N", 0.3333, 0.1667, 0.4183], ["N", 0.5, 0.5, 0.4183], ["N", 0.6667, 0.8333, 0.4183], ["N", 0.5, 0.0, 0.4183], ["N", 0.6667, 0.3333, 0.4183], ["N", 0.8333, 0.6667, 0.4183], ["N", 0.8333, 0.1667, 0.4183], ["Ga", 0.0, 0.5, 0.3766], ["Ga", 0.1667, 0.8333, 0.3766], ["Ga", 0.0, 0.0, 0.3766], ["Ga", 0.1667, 0.3333, 0.3766], ["Ga", 0.3333, 0.6667, 0.3766], ["Ga", 0.3333, 0.1667, 0.3766], ["Ga", 0.5, 0.5, 0.3766], ["Ga", 0.6667, 0.8333, 0.3766], ["Ga", 0.5, 0.0, 0.3766], ["Ga", 0.6667, 0.3333, 0.3766], ["Ga", 0.8333, 0.6667, 0.3766], ["Ga", 0.8333, 0.1667, 0.3766], ["N", 0.1667, 0.6667, 0.3629], ["N", 0.3333, 1.0, 0.3629], ["N", 0.1667, 0.1667, 0.3629], ["N", 0.3333, 0.5, 0.3629], ["N", 0.5, 0.8333, 0.3629], ["N", 0.5, 0.3333, 0.3629], ["N", 0.6667, 0.6667, 0.3629], ["N", 0.8333, 1.0, 0.3629], ["N", 0.6667, 0.1667, 0.3629], ["N", 0.8333, 0.5, 0.3629], ["N", 0.0, 0.8333, 0.3629], ["N", 1.0, 0.3333, 0.3629], ["H", 0.3333, 1.0, 0.3412], ["H", 0.1667, 0.1667, 0.3412], ["H", 0.3333, 0.5, 0.3412], ["H", 0.5, 0.8333, 0.3412], ["H", 0.6667, 0.6667, 0.3412], ["H", 0.6667, 0.1667, 0.3412], ["H", 0.8333, 0.5, 0.3412], ["H", 0.0, 0.8333, 0.3412], ["H", 1.0, 0.3333, 0.3412], ["Ga", 0.9999, 0.4995, 0.9996], ["Ga", 0.1714, 0.8405, 0.0003], ["Ga", 0.0035, 0.9997, 0.9975], ["Ga", 0.1614, 0.3279, 0.9977], ["Ga", 0.3331, 0.6673, 0.0068], ["Ga", 0.3355, 0.1679, 0.9996], ["Ga", 0.5052, 0.5038, 0.0019], ["Ga", 0.6694, 0.835, 0.9994], ["Ga", 0.5026, 0.0018, 0.9999], ["Ga", 0.6682, 0.3342, 0.0016], ["Ga", 0.8404, 0.6678, 0.9998], ["Ga", 0.833, 0.1652, 0.999], ["N", 0.1669, 0.668, 0.014], ["N", 0.3394, 0.0051, 0.0139], ["N", 0.1695, 0.1673, 0.013], ["N", 0.3318, 0.4977, 0.0124], ["N", 0.5015, 0.8327, 0.0142], ["N", 0.4999, 0.3339, 0.0142], ["N", 0.6722, 0.6702, 0.0135], ["N", 0.8365, 0.0007, 0.0131], ["N", 0.6684, 0.1674, 0.014], ["N", 0.8347, 0.5001, 0.0143], ["N", 0.0028, 0.8359, 0.0144], ["N", 0.9993, 0.3331, 0.0132], ["Ga", 0.1647, 0.6668, 0.056], ["Ga", 0.3344, 0.0011, 0.0553], ["Ga", 0.1666, 0.1661, 0.0546], ["Ga", 0.3323, 0.4974, 0.0557], ["Ga", 0.5021, 0.835, 0.0561], ["Ga", 0.4997, 0.3323, 0.0556], ["Ga", 0.6686, 0.6681, 0.0552], ["Ga", 0.8348, 0.0007, 0.0546], ["Ga", 0.6676, 0.1669, 0.0553], ["Ga", 0.8336, 0.5004, 0.0555], ["Ga", 0.0, 0.8343, 0.0552], ["Ga", 0.9996, 0.3329, 0.0547], ["N", 0.0, 0.5, 0.069], ["N", 0.1667, 0.8333, 0.069], ["N", 0.0, 0.0, 0.069], ["N", 0.1667, 0.3333, 0.069], ["N", 0.3333, 0.6667, 0.069], ["N", 0.3333, 0.1667, 0.069], ["N", 0.5, 0.5, 0.069], ["N", 0.6667, 0.8333, 0.069], ["N", 0.5, 0.0, 0.069], ["N", 0.6667, 0.3333, 0.069], ["N", 0.8333, 0.6667, 0.069], ["N", 0.8333, 0.1667, 0.069], ["Ga", 0.0, 0.5, 0.1107], ["Ga", 0.1667, 0.8333, 0.1107], ["Ga", 0.0, 0.0, 0.1107], ["Ga", 0.1667, 0.3333, 0.1107], ["Ga", 0.3333, 0.6667, 0.1107], ["Ga", 0.3333, 0.1667, 0.1107], ["Ga", 0.5, 0.5, 0.1107], ["Ga", 0.6667, 0.8333, 0.1107], ["Ga", 0.5, 0.0, 0.1107], ["Ga", 0.6667, 0.3333, 0.1107], ["Ga", 0.8333, 0.6667, 0.1107], ["Ga", 0.8333, 0.1667, 0.1107], ["N", 0.1667, 0.6667, 0.1244], ["N", 0.3333, 1.0, 0.1244], ["N", 0.1667, 0.1667, 0.1244], ["N", 0.3333, 0.5, 0.1244], ["N", 0.5, 0.8333, 0.1244], ["N", 0.5, 0.3333, 0.1244], ["N", 0.6667, 0.6667, 0.1244], ["N", 0.8333, 1.0, 0.1244], ["N", 0.6667, 0.1667, 0.1244], ["N", 0.8333, 0.5, 0.1244], ["N", 0.0, 0.8333, 0.1244], ["N", 1.0, 0.3333, 0.1244], ["Ga", 0.1667, 0.6667, 0.1661], ["Ga", 0.3333, 1.0, 0.1661], ["Ga", 0.1667, 0.1667, 0.1661], ["Ga", 0.3333, 0.5, 0.1661], ["Ga", 0.5, 0.8333, 0.1661], ["Ga", 0.5, 0.3333, 0.1661], ["Ga", 0.6667, 0.6667, 0.1661], ["Ga", 0.8333, 1.0, 0.1661], ["Ga", 0.6667, 0.1667, 0.1661], ["Ga", 0.8333, 0.5, 0.1661], ["Ga", 0.0, 0.8333, 0.1661], ["Ga", 1.0, 0.3333, 0.1661], ["N", 0.0, 0.5, 0.1797], ["N", 0.1667, 0.8333, 0.1797], ["N", 0.0, 0.0, 0.1797], ["N", 0.1667, 0.3333, 0.1797], ["N", 0.3333, 0.6667, 0.1797], ["N", 0.3333, 0.1667, 0.1797], ["N", 0.5, 0.5, 0.1797], ["N", 0.6667, 0.8333, 0.1797], ["N", 0.5, 0.0, 0.1797], ["N", 0.6667, 0.3333, 0.1797], ["N", 0.8333, 0.6667, 0.1797], ["N", 0.8333, 0.1667, 0.1797], ["Ga", 0.0, 0.5, 0.2214], ["Ga", 0.1667, 0.8333, 0.2214], ["Ga", 0.0, 0.0, 0.2214], ["Ga", 0.1667, 0.3333, 0.2214], ["Ga", 0.3333, 0.6667, 0.2214], ["Ga", 0.3333, 0.1667, 0.2214], ["Ga", 0.5, 0.5, 0.2214], ["Ga", 0.6667, 0.8333, 0.2214], ["Ga", 0.5, 0.0, 0.2214], ["Ga", 0.6667, 0.3333, 0.2214], ["Ga", 0.8333, 0.6667, 0.2214], ["Ga", 0.8333, 0.1667, 0.2214], ["N", 0.1667, 0.6667, 0.2351], ["N", 0.3333, 1.0, 0.2351], ["N", 0.1667, 0.1667, 0.2351], ["N", 0.3333, 0.5, 0.2351], ["N", 0.5, 0.8333, 0.2351], ["N", 0.5, 0.3333, 0.2351], ["N", 0.6667, 0.6667, 0.2351], ["N", 0.8333, 1.0, 0.2351], ["N", 0.6667, 0.1667, 0.2351], ["N", 0.8333, 0.5, 0.2351], ["N", 0.0, 0.8333, 0.2351], ["N", 1.0, 0.3333, 0.2351], ["H", 0.3333, 1.0, 0.2568], ["H", 0.1667, 0.1667, 0.2568], ["H", 0.3333, 0.5, 0.2568], ["H", 0.5, 0.8333, 0.2568], ["H", 0.6667, 0.6667, 0.2568], ["H", 0.6667, 0.1667, 0.2568], ["H", 0.8333, 0.5, 0.2568], ["H", 0.0, 0.8333, 0.2568], ["H", 1.0, 0.3333, 0.2568], ["O", 0.9961, 0.5146, 0.9609], ["Y", 0.6482, 0.4618, 0.6611], ["Y", 0.8591, 0.9073, 0.7842], ["O", 0.4814, 0.9691, 0.8594], ["Ta", 0.1401, 0.4747, 0.6644], ["O", 0.8447, 0.146, 0.6362], ["O", 0.5915, 0.2593, 0.6864], ["O", 0.503, 0.848, 0.9091], ["O", 0.228, 0.167, 0.7832], ["O", 0.5745, 0.0731, 0.7408], ["O", 0.507, 0.5217, 0.6387], ["Ta", 0.929, 0.8534, 0.7164], ["O", 0.6486, 0.8318, 0.8032], ["O", 0.9875, 0.8235, 0.8048], ["Y", 0.7709, 0.2512, 0.6652], ["Ta", 0.7746, 0.5394, 0.8844], ["Ta", 0.3499, 0.3865, 0.7792], ["N", 0.5058, 0.5646, 0.7651], ["O", 0.4663, 0.7956, 0.7544], ["Y", 0.5367, 0.1676, 0.8824], ["O", 0.4762, 0.3489, 0.8021], ["O", 0.5925, 0.4964, 0.8569], ["O", 0.528, 0.99, 0.9622], ["O", 0.1906, 0.949, 0.8416], ["N", 0.8806, 0.6405, 0.8507], ["Ta", 0.4602, 0.6054, 0.671], ["O", 0.0233, 0.5194, 0.6358], ["O", 0.6695, 0.8418, 0.9602], ["O", 0.208, 0.714, 0.8611], ["O", 0.0869, 0.0591, 0.7052], ["N", 0.1508, 0.1448, 0.9093], ["Y", 0.7025, 0.4725, 0.8185], ["O", 0.5228, 0.0056, 0.6329], ["Ta", 0.6675, 0.5801, 0.7443], ["O", 0.6283, 0.3612, 0.909], ["N", 0.3451, 0.1157, 0.7235], ["O", 0.8476, 0.4989, 0.6799], ["O", 0.1093, 0.6786, 0.8072], ["O", 0.6765, 0.8361, 0.6376], ["O", 0.0406, 0.4239, 0.8402], ["Ta", 0.0223, 0.1758, 0.9303], ["O", 0.8257, 0.0042, 0.9182], ["Y", 0.2076, 0.0188, 0.6675], ["Ta", 0.2422, 0.5696, 0.8339], ["Ta", 0.5423, 0.213, 0.7236], ["N", 0.8087, 0.0737, 0.7653], ["N", 0.5608, 0.073, 0.8012], ["O", 0.1323, 0.3065, 0.9598], ["Y", 0.6485, 0.9242, 0.7254], ["O", 0.2783, 0.9427, 0.7791], ["N", 0.0213, 0.0084, 0.9575], ["O", 0.3388, 0.9909, 0.9056], ["Y", 0.8256, 0.8139, 0.933], ["O", 0.0875, 0.6719, 0.7479], ["O", 0.5703, 0.3829, 0.739], ["Ta", 0.6535, 0.987, 0.9353], ["N", 0.9915, 0.9907, 0.6404], ["N", 0.2839, 0.4989, 0.7972], ["O", 0.1548, 0.3666, 0.636], ["O", 0.1423, 0.8194, 0.6366], ["Ta", 0.1966, 0.1223, 0.74], ["O", 0.9119, 0.5412, 0.9082], ["Ta", 0.834, 0.9835, 0.6553], ["Ta", 0.5106, 0.3555, 0.9423], ["N", 0.3637, 0.6856, 0.6443], ["N", 0.3177, 0.4905, 0.8574], ["O", 0.1208, 0.6265, 0.6843], ["O", 0.9758, 0.2909, 0.9091], ["O", 0.8393, 0.6415, 0.6367], ["N", 0.1786, 0.8564, 0.9612], ["O", 0.7501, 0.7969, 0.7428], ["Ta", 0.0009, 0.6649, 0.6586], ["O", 0.3472, 0.9291, 0.6805], ["O", 0.7174, 0.6461, 0.903], ["O", 0.2093, 0.6991, 0.9192], ["N", 0.0309, 0.8317, 0.9142], ["O", 0.5078, 0.7704, 0.6926], ["O", 0.6933, 0.3322, 0.6334], ["Ta", 0.41, 0.3939, 0.871], ["O", 0.8723, 0.6777, 0.9611], ["O", 0.6582, 0.0286, 0.6818], ["O", 0.8232, 0.9232, 0.6948], ["O", 0.9866, 0.3501, 0.6867], ["Ta", 0.4644, 0.7009, 0.7856], ["N", 0.7362, 0.3433, 0.8571], ["Y", 0.3478, 0.106, 0.8128], ["O", 0.7712, 0.0912, 0.8391], ["Ta", 0.1629, 0.0054, 0.9324], ["O", 0.8477, 0.6511, 0.7229], ["O", 0.5869, 0.5726, 0.6947], ["O", 0.0172, 0.8087, 0.6857], ["Ta", 0.0727, 0.7587, 0.8396], ["O", 0.5252, 0.503, 0.9627], ["Ta", 0.5716, 0.9498, 0.8266], ["Y", 0.8362, 0.3395, 0.9319], ["O", 0.3581, 0.1872, 0.9578], ["O", 0.3876, 0.2237, 0.8571], ["Ta", 0.8506, 0.2905, 0.8384], ["O", 0.6665, 0.1356, 0.9121], ["N", 0.401, 0.7572, 0.8205], ["O", 0.6566, 0.3379, 0.9621], ["O", 0.4162, 0.3921, 0.9105], ["Ta", 0.7192, 0.1734, 0.7713], ["Ta", 0.1029, 0.799, 0.7753], ["Ta", 0.0462, 0.6998, 0.94], ["O", 0.773, 0.3188, 0.7411], ["Ta", 0.468, 0.8875, 0.6639], ["O", 0.2606, 0.3194, 0.742], ["Ta", 0.3351, 0.8272, 0.8945], ["Y", 0.9529, 0.5063, 0.7202], ["N", 0.0341, 0.9204, 0.7517], ["O", 0.3351, 0.1712, 0.6386], ["O", 0.7596, 0.5864, 0.7774], ["O", 0.2903, 0.4781, 0.6872], ["O", 0.812, 0.3302, 0.801], ["O", 0.8175, 0.1567, 0.9596]]}, "structure_after_r2scan": {"lattice_angstrom": [[9.567, 5.524, 0.0], [-9.567, 5.524, 0.0], [0.0, 0.0, 46.92]], "sites_fractional": [["Ga", 0.0011, 0.4993, 0.5959], ["Ga", 0.165, 0.832, 0.5974], ["Ga", 0.0016, 0.9993, 0.5999], ["Ga", 0.1642, 0.3328, 0.5978], ["Ga", 0.3368, 0.6697, 0.6022], ["Ga", 0.3329, 0.1674, 0.6006], ["Ga", 0.4963, 0.5004, 0.5985], ["Ga", 0.6655, 0.8315, 0.5968], ["Ga", 0.5011, 0.0014, 0.5953], ["Ga", 0.6672, 0.3324, 0.5955], ["Ga", 0.8334, 0.6652, 0.5974], ["Ga", 0.833, 0.1631, 0.5961], ["N", 0.1712, 0.6675, 0.5849], ["N", 0.3315, 0.0, 0.5846], ["N", 0.1657, 0.167, 0.5851], ["N", 0.3319, 0.5023, 0.5854], ["N", 0.4993, 0.8312, 0.5842], ["N", 0.4981, 0.3346, 0.5849], ["N", 0.6657, 0.6643, 0.5848], ["N", 0.834, 0.997, 0.5839], ["N", 0.6688, 0.1664, 0.5828], ["N", 0.8356, 0.5011, 0.5832], ["N", 0.9987, 0.8329, 0.5843], ["N", 0.9974, 0.3314, 0.5836], ["Ga", 0.1687, 0.6675, 0.5431], ["Ga", 0.3325, 0.0005, 0.5429], ["Ga", 0.1665, 0.1664, 0.5435], ["Ga", 0.3332, 0.5011, 0.5434], ["Ga", 0.4992, 0.832, 0.5428], ["Ga", 0.4986, 0.3332, 0.5431], ["Ga", 0.6665, 0.666, 0.5428], ["Ga", 0.834, 0.9994, 0.5426], ["Ga", 0.6673, 0.1667, 0.5418], ["Ga", 0.8339, 0.5006, 0.5421], ["Ga", 0.9997, 0.8338, 0.5428], ["Ga", 0.9998, 0.333, 0.5422], ["N", 0.0, 0.5, 0.529], ["N", 0.1667, 0.8333, 0.529], ["N", 0.0, 0.0, 0.529], ["N", 0.1667, 0.3333, 0.529], ["N", 0.3333, 0.6667, 0.529], ["N", 0.3333, 0.1667, 0.529], ["N", 0.5, 0.5, 0.529], ["N", 0.6667, 0.8333, 0.529], ["N", 0.5, 0.0, 0.529], ["N", 0.6667, 0.3333, 0.529], ["N", 0.8333, 0.6667, 0.529], ["N", 0.8333, 0.1667, 0.529], ["Ga", 0.0, 0.5, 0.4873], ["Ga", 0.1667, 0.8333, 0.4873], ["Ga", 0.0, 0.0, 0.4873], ["Ga", 0.1667, 0.3333, 0.4873], ["Ga", 0.3333, 0.6667, 0.4873], ["Ga", 0.3333, 0.1667, 0.4873], ["Ga", 0.5, 0.5, 0.4873], ["Ga", 0.6667, 0.8333, 0.4873], ["Ga", 0.5, 0.0, 0.4873], ["Ga", 0.6667, 0.3333, 0.4873], ["Ga", 0.8333, 0.6667, 0.4873], ["Ga", 0.8333, 0.1667, 0.4873], ["N", 0.1667, 0.6667, 0.4736], ["N", 0.3333, 1.0, 0.4736], ["N", 0.1667, 0.1667, 0.4736], ["N", 0.3333, 0.5, 0.4736], ["N", 0.5, 0.8333, 0.4736], ["N", 0.5, 0.3333, 0.4736], ["N", 0.6667, 0.6667, 0.4736], ["N", 0.8333, 1.0, 0.4736], ["N", 0.6667, 0.1667, 0.4736], ["N", 0.8333, 0.5, 0.4736], ["N", 0.0, 0.8333, 0.4736], ["N", 1.0, 0.3333, 0.4736], ["Ga", 0.1667, 0.6667, 0.4319], ["Ga", 0.3333, 1.0, 0.4319], ["Ga", 0.1667, 0.1667, 0.4319], ["Ga", 0.3333, 0.5, 0.4319], ["Ga", 0.5, 0.8333, 0.4319], ["Ga", 0.5, 0.3333, 0.4319], ["Ga", 0.6667, 0.6667, 0.4319], ["Ga", 0.8333, 1.0, 0.4319], ["Ga", 0.6667, 0.1667, 0.4319], ["Ga", 0.8333, 0.5, 0.4319], ["Ga", 0.0, 0.8333, 0.4319], ["Ga", 1.0, 0.3333, 0.4319], ["N", 0.0, 0.5, 0.4183], ["N", 0.1667, 0.8333, 0.4183], ["N", 0.0, 0.0, 0.4183], ["N", 0.1667, 0.3333, 0.4183], ["N", 0.3333, 0.6667, 0.4183], ["N", 0.3333, 0.1667, 0.4183], ["N", 0.5, 0.5, 0.4183], ["N", 0.6667, 0.8333, 0.4183], ["N", 0.5, 0.0, 0.4183], ["N", 0.6667, 0.3333, 0.4183], ["N", 0.8333, 0.6667, 0.4183], ["N", 0.8333, 0.1667, 0.4183], ["Ga", 0.0, 0.5, 0.3766], ["Ga", 0.1667, 0.8333, 0.3766], ["Ga", 0.0, 0.0, 0.3766], ["Ga", 0.1667, 0.3333, 0.3766], ["Ga", 0.3333, 0.6667, 0.3766], ["Ga", 0.3333, 0.1667, 0.3766], ["Ga", 0.5, 0.5, 0.3766], ["Ga", 0.6667, 0.8333, 0.3766], ["Ga", 0.5, 0.0, 0.3766], ["Ga", 0.6667, 0.3333, 0.3766], ["Ga", 0.8333, 0.6667, 0.3766], ["Ga", 0.8333, 0.1667, 0.3766], ["N", 0.1667, 0.6667, 0.3629], ["N", 0.3333, 1.0, 0.3629], ["N", 0.1667, 0.1667, 0.3629], ["N", 0.3333, 0.5, 0.3629], ["N", 0.5, 0.8333, 0.3629], ["N", 0.5, 0.3333, 0.3629], ["N", 0.6667, 0.6667, 0.3629], ["N", 0.8333, 1.0, 0.3629], ["N", 0.6667, 0.1667, 0.3629], ["N", 0.8333, 0.5, 0.3629], ["N", 0.0, 0.8333, 0.3629], ["N", 1.0, 0.3333, 0.3629], ["H", 0.3333, 1.0, 0.3412], ["H", 0.1667, 0.1667, 0.3412], ["H", 0.3333, 0.5, 0.3412], ["H", 0.5, 0.8333, 0.3412], ["H", 0.6667, 0.6667, 0.3412], ["H", 0.6667, 0.1667, 0.3412], ["H", 0.8333, 0.5, 0.3412], ["H", 0.0, 0.8333, 0.3412], ["H", 1.0, 0.3333, 0.3412], ["Ga", 0.9976, 0.4983, 0.9996], ["Ga", 0.1687, 0.8392, 0.9999], ["Ga", 0.0015, 0.9989, 0.9974], ["Ga", 0.1596, 0.3271, 0.9976], ["Ga", 0.3325, 0.6671, 0.0065], ["Ga", 0.3337, 0.1675, 0.9996], ["Ga", 0.5039, 0.5035, 0.0018], ["Ga", 0.6679, 0.8346, 0.9995], ["Ga", 0.5017, 0.0017, 0.0002], ["Ga", 0.6664, 0.3341, 0.0012], ["Ga", 0.8389, 0.6677, 1.0], ["Ga", 0.8313, 0.1646, 0.9988], ["N", 0.1656, 0.6674, 0.0137], ["N", 0.3373, 0.004, 0.0136], ["N", 0.168, 0.1667, 0.013], ["N", 0.3305, 0.4971, 0.0124], ["N", 0.5006, 0.8328, 0.0143], ["N", 0.4985, 0.3335, 0.0143], ["N", 0.6708, 0.6698, 0.0135], ["N", 0.835, 0.0006, 0.0131], ["N", 0.6674, 0.1678, 0.014], ["N", 0.8329, 0.4997, 0.0143], ["N", 0.0014, 0.8355, 0.0144], ["N", 0.998, 0.3326, 0.0132], ["Ga", 0.1645, 0.6668, 0.0557], ["Ga", 0.3339, 0.001, 0.0551], ["Ga", 0.1663, 0.166, 0.0545], ["Ga", 0.3321, 0.4973, 0.0555], ["Ga", 0.502, 0.835, 0.056], ["Ga", 0.4995, 0.3323, 0.0555], ["Ga", 0.6685, 0.668, 0.0551], ["Ga", 0.8347, 0.0007, 0.0545], ["Ga", 0.6676, 0.1672, 0.0552], ["Ga", 0.8332, 0.5003, 0.0554], ["Ga", 0.9998, 0.8344, 0.0551], ["Ga", 0.9993, 0.3328, 0.0546], ["N", 0.0, 0.5, 0.069], ["N", 0.1667, 0.8333, 0.069], ["N", 0.0, 0.0, 0.069], ["N", 0.1667, 0.3333, 0.069], ["N", 0.3333, 0.6667, 0.069], ["N", 0.3333, 0.1667, 0.069], ["N", 0.5, 0.5, 0.069], ["N", 0.6667, 0.8333, 0.069], ["N", 0.5, 0.0, 0.069], ["N", 0.6667, 0.3333, 0.069], ["N", 0.8333, 0.6667, 0.069], ["N", 0.8333, 0.1667, 0.069], ["Ga", 0.0, 0.5, 0.1107], ["Ga", 0.1667, 0.8333, 0.1107], ["Ga", 0.0, 0.0, 0.1107], ["Ga", 0.1667, 0.3333, 0.1107], ["Ga", 0.3333, 0.6667, 0.1107], ["Ga", 0.3333, 0.1667, 0.1107], ["Ga", 0.5, 0.5, 0.1107], ["Ga", 0.6667, 0.8333, 0.1107], ["Ga", 0.5, 0.0, 0.1107], ["Ga", 0.6667, 0.3333, 0.1107], ["Ga", 0.8333, 0.6667, 0.1107], ["Ga", 0.8333, 0.1667, 0.1107], ["N", 0.1667, 0.6667, 0.1244], ["N", 0.3333, 1.0, 0.1244], ["N", 0.1667, 0.1667, 0.1244], ["N", 0.3333, 0.5, 0.1244], ["N", 0.5, 0.8333, 0.1244], ["N", 0.5, 0.3333, 0.1244], ["N", 0.6667, 0.6667, 0.1244], ["N", 0.8333, 1.0, 0.1244], ["N", 0.6667, 0.1667, 0.1244], ["N", 0.8333, 0.5, 0.1244], ["N", 0.0, 0.8333, 0.1244], ["N", 1.0, 0.3333, 0.1244], ["Ga", 0.1667, 0.6667, 0.1661], ["Ga", 0.3333, 1.0, 0.1661], ["Ga", 0.1667, 0.1667, 0.1661], ["Ga", 0.3333, 0.5, 0.1661], ["Ga", 0.5, 0.8333, 0.1661], ["Ga", 0.5, 0.3333, 0.1661], ["Ga", 0.6667, 0.6667, 0.1661], ["Ga", 0.8333, 1.0, 0.1661], ["Ga", 0.6667, 0.1667, 0.1661], ["Ga", 0.8333, 0.5, 0.1661], ["Ga", 0.0, 0.8333, 0.1661], ["Ga", 1.0, 0.3333, 0.1661], ["N", 0.0, 0.5, 0.1797], ["N", 0.1667, 0.8333, 0.1797], ["N", 0.0, 0.0, 0.1797], ["N", 0.1667, 0.3333, 0.1797], ["N", 0.3333, 0.6667, 0.1797], ["N", 0.3333, 0.1667, 0.1797], ["N", 0.5, 0.5, 0.1797], ["N", 0.6667, 0.8333, 0.1797], ["N", 0.5, 0.0, 0.1797], ["N", 0.6667, 0.3333, 0.1797], ["N", 0.8333, 0.6667, 0.1797], ["N", 0.8333, 0.1667, 0.1797], ["Ga", 0.0, 0.5, 0.2214], ["Ga", 0.1667, 0.8333, 0.2214], ["Ga", 0.0, 0.0, 0.2214], ["Ga", 0.1667, 0.3333, 0.2214], ["Ga", 0.3333, 0.6667, 0.2214], ["Ga", 0.3333, 0.1667, 0.2214], ["Ga", 0.5, 0.5, 0.2214], ["Ga", 0.6667, 0.8333, 0.2214], ["Ga", 0.5, 0.0, 0.2214], ["Ga", 0.6667, 0.3333, 0.2214], ["Ga", 0.8333, 0.6667, 0.2214], ["Ga", 0.8333, 0.1667, 0.2214], ["N", 0.1667, 0.6667, 0.2351], ["N", 0.3333, 1.0, 0.2351], ["N", 0.1667, 0.1667, 0.2351], ["N", 0.3333, 0.5, 0.2351], ["N", 0.5, 0.8333, 0.2351], ["N", 0.5, 0.3333, 0.2351], ["N", 0.6667, 0.6667, 0.2351], ["N", 0.8333, 1.0, 0.2351], ["N", 0.6667, 0.1667, 0.2351], ["N", 0.8333, 0.5, 0.2351], ["N", 0.0, 0.8333, 0.2351], ["N", 1.0, 0.3333, 0.2351], ["H", 0.3333, 1.0, 0.2568], ["H", 0.1667, 0.1667, 0.2568], ["H", 0.3333, 0.5, 0.2568], ["H", 0.5, 0.8333, 0.2568], ["H", 0.6667, 0.6667, 0.2568], ["H", 0.6667, 0.1667, 0.2568], ["H", 0.8333, 0.5, 0.2568], ["H", 0.0, 0.8333, 0.2568], ["H", 1.0, 0.3333, 0.2568], ["O", 0.9869, 0.5092, 0.9609], ["Y", 0.6371, 0.4605, 0.6625], ["Y", 0.829, 0.8736, 0.7854], ["O", 0.4653, 0.9522, 0.8602], ["Ta", 0.1125, 0.451, 0.6651], ["O", 0.8306, 0.1402, 0.6363], ["O", 0.5729, 0.2564, 0.6873], ["O", 0.4932, 0.8395, 0.9103], ["O", 0.2093, 0.1571, 0.7838], ["O", 0.5523, 0.0638, 0.7416], ["O", 0.4965, 0.5179, 0.639], ["Ta", 0.9085, 0.8412, 0.7167], ["O", 0.62, 0.8104, 0.8037], ["O", 0.9757, 0.8188, 0.8062], ["Y", 0.7424, 0.236, 0.6647], ["Ta", 0.7593, 0.5304, 0.8844], ["Ta", 0.3235, 0.3758, 0.7793], ["N", 0.471, 0.5511, 0.7628], ["O", 0.444, 0.7896, 0.7551], ["Y", 0.5245, 0.1566, 0.8822], ["O", 0.4535, 0.3457, 0.8027], ["O", 0.5764, 0.4878, 0.8577], ["O", 0.5233, 0.9891, 0.9624], ["O", 0.1769, 0.9411, 0.8434], ["N", 0.8619, 0.6316, 0.8505], ["Ta", 0.4419, 0.5982, 0.671], ["O", 0.0116, 0.5099, 0.636], ["O", 0.6646, 0.8391, 0.9604], ["O", 0.1882, 0.7017, 0.8622], ["O", 0.0684, 0.0435, 0.7058], ["N", 0.145, 0.141, 0.9097], ["Y", 0.6825, 0.4656, 0.8187], ["O", 0.5177, 0.0076, 0.6339], ["Ta", 0.6417, 0.5757, 0.7448], ["O", 0.6138, 0.3519, 0.9084], ["N", 0.3321, 0.1208, 0.7253], ["O", 0.8343, 0.4898, 0.68], ["O", 0.0914, 0.6707, 0.8083], ["O", 0.674, 0.8359, 0.6372], ["O", 0.0208, 0.4126, 0.8398], ["Ta", 0.0167, 0.173, 0.9306], ["O", 0.8187, 0.0007, 0.9182], ["Y", 0.192, 0.0116, 0.6682], ["Ta", 0.2221, 0.5583, 0.8351], ["Ta", 0.529, 0.2099, 0.7248], ["N", 0.78, 0.0558, 0.7678], ["N", 0.5384, 0.0665, 0.8027], ["O", 0.1278, 0.3041, 0.9598], ["Y", 0.6265, 0.9157, 0.7262], ["O", 0.261, 0.9364, 0.7791], ["N", 0.0156, 0.0062, 0.9574], ["O", 0.3295, 0.9806, 0.9062], ["Y", 0.818, 0.8098, 0.9328], ["O", 0.0619, 0.6586, 0.7492], ["O", 0.565, 0.3797, 0.7421], ["Ta", 0.6453, 0.9817, 0.9353], ["N", 0.984, 0.988, 0.6404], ["N", 0.2594, 0.4862, 0.7982], ["O", 0.1413, 0.3546, 0.6359], ["O", 0.1298, 0.8095, 0.6368], ["Ta", 0.174, 0.1119, 0.7412], ["O", 0.8984, 0.5347, 0.9081], ["Ta", 0.8276, 0.9815, 0.6555], ["Ta", 0.5031, 0.3525, 0.9422], ["N", 0.3606, 0.6875, 0.6435], ["N", 0.3027, 0.484, 0.8585], ["O", 0.1031, 0.6073, 0.6849], ["O", 0.9692, 0.2878, 0.9096], ["O", 0.8303, 0.6364, 0.6371], ["N", 0.1688, 0.8508, 0.9607], ["O", 0.7285, 0.7902, 0.7415], ["Ta", 0.99, 0.6565, 0.6593], ["O", 0.3288, 0.9199, 0.6806], ["O", 0.7061, 0.6383, 0.9038], ["O", 0.2001, 0.69, 0.92], ["N", 0.0237, 0.8251, 0.9136], ["O", 0.4893, 0.7627, 0.6926], ["O", 0.6741, 0.3289, 0.6337], ["Ta", 0.394, 0.3848, 0.8719], ["O", 0.8654, 0.6744, 0.9612], ["O", 0.6374, 0.0218, 0.6834], ["O", 0.8081, 0.9166, 0.6946], ["O", 0.9589, 0.3242, 0.6861], ["Ta", 0.4369, 0.688, 0.7856], ["N", 0.7193, 0.3338, 0.8568], ["Y", 0.3287, 0.0988, 0.814], ["O", 0.7506, 0.0789, 0.8389], ["Ta", 0.1548, 0.9986, 0.932], ["O", 0.8223, 0.6374, 0.7237], ["O", 0.5656, 0.5638, 0.6957], ["O", 0.0018, 0.7943, 0.6867], ["Ta", 0.0569, 0.751, 0.841], ["O", 0.5207, 0.5009, 0.9627], ["Ta", 0.5515, 0.9379, 0.8264], ["Y", 0.8275, 0.3335, 0.9315], ["O", 0.3533, 0.1856, 0.9582], ["O", 0.3757, 0.2155, 0.8577], ["Ta", 0.8305, 0.2791, 0.8373], ["O", 0.6577, 0.1296, 0.912], ["N", 0.3759, 0.7462, 0.8202], ["O", 0.6509, 0.3362, 0.9618], ["O", 0.4062, 0.3914, 0.9111], ["Ta", 0.6956, 0.1604, 0.7723], ["Ta", 0.0868, 0.7907, 0.7764], ["Ta", 0.0373, 0.692, 0.9397], ["O", 0.7544, 0.305, 0.7409], ["Ta", 0.4536, 0.883, 0.6644], ["O", 0.2209, 0.3028, 0.7428], ["Ta", 0.3251, 0.8172, 0.895], ["Y", 0.9311, 0.4946, 0.7213], ["N", 0.011, 0.9057, 0.7523], ["O", 0.3204, 0.1599, 0.6387], ["O", 0.7322, 0.6089, 0.7801], ["O", 0.2708, 0.4692, 0.6866], ["O", 0.7906, 0.3247, 0.8004], ["O", 0.8134, 0.1535, 0.9596]]}, "definitions": "The barrier for holes is the channel's valence edge less the insulator's, and that for electrons is the insulator's conduction edge less the channel's. By our own rule, the glass's valence edge passes over one filled level for every 20 anions, which in oxides usually puts it 0.2 to 0.7 eV under the highest, and with nitrogen can put it further. Its conduction edge passes over up to as many empty levels that are spread over fewer than ten atoms.", "run_times": ["r²SCAN and HSE06 on the channel's crystal (4 atoms): 11 s on 16 vCPUs (Intel Xeon).", "melt, quench and vibrations of the glass with PET-MAD, 6 runs (99 atoms): 1,079 to 2,086 s each on 4 vCPUs (AMD EPYC, Intel Xeon).", "r²SCAN relaxation of the glass in the DFT code, 6 runs (99 atoms): 281 to 701 s each on 16 vCPUs (Intel Xeon).", "levels of the glass in the DFT code, once with HSE06 and twice with dielectric-dependent PBE0, 6 runs (99 atoms): 292 to 492 s each on 16 vCPUs (Intel Xeon).", "melt and quench of the insulator on the channel with PET-MAD, 10 runs (284 atoms): 744 to 3,537 s each on 16 vCPUs (AMD EPYC, Intel Xeon).", "r²SCAN relaxation of the stack in the DFT code, 10 runs (374 atoms): 441 to 2,018 s each on 16 vCPUs (Intel Xeon)."]}